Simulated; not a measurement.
{"formula": "InAs", "space_group": "F-43m", "property": "point defect", "of": {"defect": "interstitial Ru"}, "method": {"name": "DD-RSH-CAM supercell at one k-point, with the atoms relaxed from where r²SCAN+rVV10 left them after a search in PBEsol, and corrected for its size, with r²SCAN+rVV10's changes of energy in a larger supercell of 128 atoms", "program": "VASP 6.6.1, with our DFT code for the band gap and the permittivities, and pydefect 0.10.1 for the correction", "known_error": "Only four levels of V to Ni in semiconductors were checked, which were 0.5 eV from measured ones on average and up to 1.2; those tests had no larger supercell, no relaxation in the hybrid and no 4d or 5d guest. This method failed a later check on impurities in Ge, which was that check's only host with a gap under 1 eV. It missed 3 of 7 measured levels, and we allowed at most a fifth. With each missed one put at a band edge, it was off by 30% of the gap on average, and a guess of mid-gap by 38%. That leaves out 23 more, which it hadn't settled or hadn't been run for."}, "notes": ["Those differ slightly, which adds to the error of any difference between the runs, and can by itself fail a check.", "Charges from +4 to −4 were calculated, in a supercell of 54 atoms whose images lie 12.9 Å apart. There, at one mean-value k-point, away from Γ, VASP relaxed 35 defect structures with PBEsol, and then, with r²SCAN+rVV10, the best at each charge that the defect held. A relaxation stops, often at its first step in the second functional, once it is predicted to gain under 4 meV more in the first or 8 meV in the second, and that gain is counted. One that runs out of steps may have up to 50 meV left. The size correction (after Kumagai and Oba) uses a static permittivity of 14.9, from our DFT code's perturbation theory with r²SCAN. That functional gives this crystal a direct gap of only 0.15 eV, so the permittivity is a rough one, from a coarse k-mesh that avoids the points of high symmetry.", "Where Ru has a partly filled d or f shell, its levels are less sure, since its starting structures and spins come from semilocal functionals, and a hybrid too can misplace such a shell.", "Each charge's spin was chosen at a k-point that splits degenerate levels, and in PBEsol unless another came close there, so a higher one may be the true one. Only its likeliest places were calculated, so a lower one may have been missed. Only the nearest neighbours are listed, so longer bonds may be left out."], "caution": "Some of these results are doubtful; see the notes after them.", "structure": {"cell": {"a": 6.082}, "sites": [["In", "4a", 0, 0, 0], ["As", "4c", 0.25, 0.25, 0.25]], "relaxed_in": "r²SCAN+rVV10", "starting_structure": "a measured one from the Crystallography Open Database"}, "values": {"host_band_gap_eV": 0.47, "stable_charges": [1, 0], "further_charges_may_be_stable": true, "transition_levels": [{"charges": "+1/0", "above_valence_band_eV": null, "below_conduction_band_eV": null}]}, "ground_state": {"method": "r²SCAN+rVV10", "program": "our DFT code", "energy_above_hull_meV_per_atom": 0, "magnetic_order": "none"}, "notes_on_the_results": {"notes": ["VASP then relaxed the perfect cell and eleven of the defect's structures in DD-RSH-CAM, on the same lattice but without dispersion forces. The perfect cell's atoms hardly moved. The valence-band top is the perfect cell's highest level, moved by r²SCAN's step from its k-point to the true top, and the gap of 0.5 eV is DD-RSH-CAM's by our DFT code. DD-RSH-CAM's share of exact exchange falls from 100% at short range to 7% at long range, which is the inverse of the crystal's electronic permittivity, and is half way between at 0.4 Å.", "With r²SCAN+rVV10, VASP also relaxed the states that are stable or nearly so in a larger supercell, of 128 atoms whose images lie 17.2 Å apart, and corrected them likewise. That changed their energies by +0.19 eV at +3, +0.11 eV at +2, +0.02 eV at +1 and +0.12 eV at 0. DD-RSH-CAM wasn't run in that cell, and its energies at those charges are given the same changes.", "As the Fermi level rises through the gap, the defect's charge goes from +1 to 0. (+1/0) isn't settled: at a charge of 0, a further electron may well be held like the one before it, but this method can't show by how much. It isn't known whether the defect can turn negative.", "Counting from the valence-band top, the study from r²SCAN+rVV10's energies, in HSE06's gap of 0.4 eV, has (+2/+1) at 0.04 eV; (+1/0) not settled. That puts (+2/+1) 0.38 eV below HSE06's conduction-band bottom.", "At a charge of +1, with three unpaired electrons and 89% of the atoms' spin on one Ru, it has 4 As at 2.58 to 2.76 Å and 3 In at 2.80 to 3.11 Å.", "The defect's own relaxation in DD-RSH-CAM gained 0.13 eV at +4, 0.05 eV at +3, 0.08 eV at +2, 0.05 eV at +1, 0.04 eV at 0, 0.05 eV at −1, 0.07 eV at −2, 0.12 eV at −3 and 0.05 eV at −4.", "These further numbers aren't settled. By DD-RSH-CAM's own states, at +4, +3, +2, +1, 0, −1, −2, −3 and −4, (+1/0) lies 0.69 eV inside the conduction band.", "In r²SCAN another spin lay about as low at a charge of +2 and +1. The hybrid may not have been run with that spin, so such a charge may be more stable than it seems here.", "The functionals r²SCAN+rVV10, HSE06 and DD-RSH-CAM agree that this defect can turn positive (a donor level), but not on its charges: in r²SCAN+rVV10 it is stable at a charge of +2, +1 and 0; in HSE06 and DD-RSH-CAM at +1 and 0. A level counts here however deep it is, and needn't dope the crystal. Further charges may be stable in each. No level has a value in two of them. These results aren't independent: each hybrid starts from r²SCAN+rVV10's structures and spins and tries no other charge, and r²SCAN+rVV10 takes HSE06's band edges.", "Across a series of dopants between the atoms in this crystal, r²SCAN+rVV10 and HSE06 only partly agree on the trend of the levels that both give as values. Among 6 dopants, 15 pairs of those levels have the same charges and lie at least 5% of the gap apart in some functional, and both put 11 of these pairs in the same order. That leaves out any level that one of them doesn't settle, on which they may agree less. On whether a dopant can turn positive, negative, both or neither anywhere in the gap, they agree for 11 of the 11 whose stable charges both give. DD-RSH-CAM has too few of those levels to be compared.", "The remaining notes are on the crystal's structure and ground state.", "In r²SCAN+rVV10, a gap as narrow as this crystal's is often half the real one, or less."]}, "run_times": {"this_property": ["Our DFT code, r²SCAN DFPT permittivity and Born charges with their ground state (2 atoms, 9×9×9 k-mesh, 14×14×14 k-mesh for the density and further k-points of its own for the field's response): 18 s on 4 vCPUs (Intel Xeon).", "Our DFT code, RPA@r²SCAN dielectric matrix at one q-point with its ground state (2 atoms, 2×2×2 k-mesh, 505 empty bands, 150 eV screening cutoff): 3 s on 4 vCPUs (Intel Xeon).", "Our DFT code, DD-RSH-CAM single point (2 atoms, 7×7×7 k-mesh): 9 s on 16 vCPUs (Intel Xeon).", "Our DFT code, DD-RSH-CAM's screened stand-in single point with band energies, 2 runs (2 atoms, 7×7×7 k-mesh): 13 s (bands at 1 k-point) and 17 s (bands at 2 k-points) on 16 vCPUs (Intel Xeon).", "Our DFT code, r²SCAN single point, 2 runs (2 atoms): 2 s (6×6×6 k-mesh) and 6 s (9×9×9 k-mesh) on 4 vCPUs (AMD EPYC 9R45).", "Our DFT code, r²SCAN single point with band energies, 4 runs (2 atoms, 7×7×7 k-mesh): from 3 s (bands at 2 k-points) to 5 s (bands at 4 k-points) on 4 vCPUs, summing to 16 s.", "Our DFT code, HSE06 single point with band energies, 2 runs (2 atoms, 7×7×7 k-mesh): 5 s (bands at 1 k-point) and 17 s (bands at 2 k-points) on 16 vCPUs (AMD EPYC).", "Our DFT code, r²SCAN DFPT permittivity and Born charges with their ground state (2 atoms, 5×5×5 k-mesh): 16 s on 4 vCPUs (Intel Xeon Platinum 8488C).", "Our DFT code, r²SCAN DFPT Γ-point phonons with their ground state (2 atoms, 5×5×5 k-mesh): 31 s on 4 vCPUs (Intel Xeon Platinum 8259CL).", "pydefect, finite-size charge corrections, 61 runs: 1 to 3 s each on 4 vCPUs, summing to 2.7 min.", "Its runs, timed or not, include those on the perfect crystal, and the semilocal search for the defect's structures."]}}